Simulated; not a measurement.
{"formula": "La4P3O4", "space_group": "Amm2", "property": "electric field gradients and quadrupole couplings", "method": {"name": "r²SCAN", "program": "dft", "known_error": "In our tests on 74 crystals, 83 quadrupole couplings of various elements lay typically 10% from the measured ones, and within 25% four times in five, though small ones can be far off."}, "notes": ["The gradients are for atoms at rest. Vzz is the tensor's principal value of largest size. A coupling is the size of eQVzz/h, for the isotope's tabulated quadrupole moment Q (Stone, IAEA, INDC(NDS)-0833, 2021). A site's number counts its element's sites in the structure's order."], "caution": "Some of these results are doubtful; see the notes after them.", "structure": {"cell": {"a": 8.112, "b": 4.097, "c": 13.651}, "sites": [["La", "2a", 0, 0, 0], ["La", "2b", 0.5, 0, 0.0102], ["La", "4c", 0.2398, 0, 0.6841], ["P", "2a", 0, 0, 0.3044], ["P", "4c", 0.2389, 0, 0.3745], ["O", "2a", 0, 0, 0.5901], ["O", "2b", 0.5, 0, 0.6017], ["O", "4c", 0.2522, 0, 0.0973]], "relaxed_in": "r²SCAN", "starting_structure": "a guess, made by putting other elements into another crystal's structure, and relaxing or resizing it with learned potentials"}, "values": {"sites": {"La1": {"Vzz_1e21_V_per_m2": 7.24, "asymmetry": 0.34, "Vzz_axis": "along c", "isotope": "139La", "quadrupole_coupling_size_MHz": 36.1, "highest_NQR_line_MHz": 7.64}, "La2": {"Vzz_1e21_V_per_m2": -10.1, "asymmetry": 0.73, "Vzz_axis": "along a", "isotope": "139La", "quadrupole_coupling_size_MHz": 50.1, "highest_NQR_line_MHz": 10.1}, "La3": {"Vzz_1e21_V_per_m2": -6.13, "asymmetry": 0.76, "Vzz_axis": "along b", "isotope": "139La", "quadrupole_coupling_size_MHz": 30.5, "highest_NQR_line_MHz": 6.14}, "P1": {"Vzz_1e21_V_per_m2": 4.99, "asymmetry": 0.33}, "P2": {"Vzz_1e21_V_per_m2": -8.08, "asymmetry": 0.93}, "O1": {"Vzz_1e21_V_per_m2": 0.54, "asymmetry": 0.44, "isotope": "17O", "quadrupole_coupling_size_MHz": 0.337, "highest_NQR_line_MHz": 0.097}, "O2": {"Vzz_1e21_V_per_m2": -1.23, "asymmetry": 0.93, "isotope": "17O", "quadrupole_coupling_size_MHz": 0.764, "highest_NQR_line_MHz": 0.204}, "O3": {"Vzz_1e21_V_per_m2": 0.9, "asymmetry": 0.82, "isotope": "17O", "quadrupole_coupling_size_MHz": 0.559, "highest_NQR_line_MHz": 0.152}}}, "ground_state": {"method": "r²SCAN", "program": "dft", "energy_above_hull_meV_per_atom": 0, "magnetic_order": "none"}, "notes_on_the_results": {"notes": ["At P1, P2, O1, O2 and O3, a coarser mesh of k-points may change the gradient by up to a quarter, or by 0.04 × 10²¹ V/m² where it is small.", "Where the asymmetry is near 1, Vzz's sign and axis say little."]}, "run_times": {"this_property": ["r²SCAN single point with electric field gradients (11 atoms, 864 k-points): 21 s on 16 vCPUs (AMD EPYC).", "r²SCAN single point with electric field gradients (11 atoms, 400 k-points): 39 s on 4 vCPUs (AMD EPYC).", "Together these used 8.2 vCPU-minutes."]}}